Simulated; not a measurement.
{"formula": "Na2AgGdBr6", "space_group": "C2", "property": "electric field gradients and quadrupole couplings", "method": {"name": "r²SCAN+rVV10", "program": "dft", "known_error": "In our tests on 74 crystals, none a known magnet or with a U, 83 quadrupole couplings lay typically 10% from the measured ones, but small ones can be far off, and in four salts with nearly degenerate d orbitals Fe's Mössbauer splittings were mostly 1.6 to 3 times too large."}, "notes": ["The gradients are for atoms at rest. Vzz is the tensor's principal value of largest size. A coupling is the size of eQVzz/h, for the isotope's tabulated quadrupole moment Q (Stone, IAEA, INDC(NDS)-0833, 2021). A site's number counts its element's sites in the structure's order.", "Spin–orbit coupling is left out, which can move the gradients at and beside Gd. In our tests it moved some heavy elements' by next to nothing, and Bi's in Bi₂Se₃ by over half.", "The gradient at Gd is less sure than the known error says: in our tests on three metals, Gd's was 0.4 to 1.6 times the measured one.", "The gradients are those of the magnetic state, whose order, uneven filling of the orbitals or slight distortion can give a site a gradient or an asymmetry that the structure's symmetry forbids. Where it makes a site's atoms differ, the largest is given. An NQR line leaves out the hyperfine field of that order, which would split it.", "The remaining notes are on the crystal's structure and ground state.", "The gap of a halide in r²SCAN+rVV10 is typically 25 to 35% too narrow, by our tests.", "r²SCAN+rVV10 can choose the wrong magnetic order, or give one to a crystal that really has none."], "caution": "The crystal's structure or ground state is in some doubt; see the notes after the results.", "structure": {"cell": {"a": 7.114, "b": 12.34, "c": 7.184, "beta": 110.35}, "sites": [["Na", "2a", 0, 0, 0], ["Na", "2b", 0, 0.8382, 0.5], ["Ag", "2a", 0, 0.3354, 0], ["Gd", "2a", 0, 0.6665, 0], ["Br", "4c", 0.2444, 0.8278, 0.247], ["Br", "4c", 0.2442, 0.503, 0.2426], ["Br", "4c", 0.2438, 0.6702, 0.761]], "relaxed_in": "r²SCAN+rVV10", "starting_structure": "a calculated one, made by putting other elements into a structure from the Materials Project or the Crystallography Open Database and relaxing it with the learned potential PET-OMat"}, "values": {"sites": {"Na1": {"Vzz_1e21_V_per_m2": 0.051, "asymmetry": 0.06, "isotope": "23Na", "quadrupole_coupling_size_MHz": 0.129, "highest_NQR_line_MHz": 0.065}, "Na2": {"Vzz_1e21_V_per_m2": -0.124, "asymmetry": 0.3, "isotope": "23Na", "quadrupole_coupling_size_MHz": 0.312, "highest_NQR_line_MHz": 0.158}, "Ag": {"Vzz_1e21_V_per_m2": 2.42, "asymmetry": 0.26}, "Gd": {"Vzz_1e21_V_per_m2": -0.72, "asymmetry": 0.34, "isotope": "155Gd", "quadrupole_coupling_size_MHz": 22.1, "highest_NQR_line_MHz": 11.3}, "Br1": {"Vzz_1e21_V_per_m2": -6.68, "asymmetry": 0.28, "Vzz_axis": "towards a neighbouring Na", "isotope": "79Br", "quadrupole_coupling_size_MHz": 49.9, "highest_NQR_line_MHz": 25.3}, "Br2": {"Vzz_1e21_V_per_m2": -6.96, "asymmetry": 0.71, "Vzz_axis": "towards a neighbouring Na", "isotope": "79Br", "quadrupole_coupling_size_MHz": 52.0, "highest_NQR_line_MHz": 28.1}, "Br3": {"Vzz_1e21_V_per_m2": -2.38, "asymmetry": 0.58, "Vzz_axis": "towards a neighbouring Na", "isotope": "79Br", "quadrupole_coupling_size_MHz": 17.8, "highest_NQR_line_MHz": 9.36}}}, "ground_state": {"method": "r²SCAN+rVV10", "program": "dft", "energy_above_hull_meV_per_atom": 21, "magnetic_order": "ferromagnetic", "kind_of_order_is_decided_in_this_method": false}, "notes_on_the_results": {"notes": ["By Löwdin's projections, Br1's p orbital along the axis of Vzz holds 1.89 electrons, and the two across it 1.82 each on average; Br2's p orbital along the axis of Vzz holds 1.89 electrons, and the two across it 1.83 each on average; Br3's p orbital along the axis of Vzz holds 1.87 electrons, and the two across it 1.83 each on average. These counts move charge from anions to cations, so they compare only between sites with like neighbours, and to about 0.03 electron. In our tests an imbalance of under 0.2 electron followed the gradient poorly.", "The remaining notes are on the crystal's structure and ground state.", "The magnetic order is undecided, since the lowest states are too close to rank with confidence. The spins lie 7.1 Å or more apart and hardly couple, so they would be paramagnetic at all but the lowest temperatures."]}, "run_times": {"this_property": ["r²SCAN+rVV10 single point with electric field gradients (10 atoms, 160 k-points, spin-polarised): 58 s on 16 vCPUs (Intel Xeon).", "r²SCAN+rVV10 single point (10 atoms, 160 k-points, spin-polarised): 98 s on 16 vCPUs (Intel Xeon).", "Together these used 42 vCPU-minutes."]}}